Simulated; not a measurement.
{"formula": "BaPtBiAs", "space_group": "Cmcm", "property": "plasma frequency and Fermi velocity", "method": {"name": "r²SCAN+rVV10", "program": "The DFT code and BoltzTraP2 26.3.1", "known_error": "In our tests on 28 metals, its plasma frequencies missed the measured ones by 13% in the median and were mostly too high, most of all in the magnets Fe and FeSn, at 1.7 and 2.6 times the measured."}, "notes": ["BoltzTraP2 interpolated the bands from 1120 irreducible k-points. The sums over the Fermi surface are at 300 K, without spin–orbit coupling. The plasma frequency is Drude's, unscreened. All electrons are taken to have one mean free path λ, which isn't calculated. Correlations that make electrons heavier are left out."], "values": {"plasma_frequency_eV": 3.39, "rms_fermi_velocity_1e5_m_per_s": 6.03, "resistivity_times_mean_free_path_1e-16_ohm_m2": 28.2, "lowest_plasma_frequency_eV": 1.82, "highest_plasma_frequency_eV": 4.09, "resistivity_times_mean_free_path_along_best_axis_1e-16_ohm_m2": 20.7, "resistivity_times_mean_free_path_along_worst_axis_1e-16_ohm_m2": 78.2}, "structure": {"cell": {"a": 4.761, "b": 18.682, "c": 4.834}, "sites": [["Ba", "4c", 0, 0.1172, 0.25], ["Pt", "4c", 0, 0.2986, 0.25], ["Bi", "4c", 0, 0.45, 0.25], ["As", "4c", 0, 0.7485, 0.25]], "relaxed_in": "r²SCAN+rVV10", "starting_structure": "a calculated one from the Open Quantum Materials Database"}, "ground_state": {"method": "r²SCAN+rVV10", "program": "dft", "energy_above_hull_meV_per_atom": 21, "magnetic_order": "none"}, "notes_on_the_results": {"notes": ["The plasma frequency is 4.09 eV along a, 3.79 along c and 1.82 along b, with a root mean square of 3.39. On their own k-mesh, these sums have 0.32 states per eV and atom at the Fermi level.", "The resistivity times λ is 20.7 × 10⁻¹⁶ Ω m² along a, 22.1 along c and 78.2 along b, with a harmonic mean of 28.2."]}, "run_times": {"this_property": ["r²SCAN+rVV10 single point with band energies, 7 runs (8 atoms, 216 k-points): from 10 s (bands at 79 k-points) to 33 s (bands at 1,120 k-points) on 16 vCPUs (Intel Xeon), summing to 2.6 min.", "BoltzTraP2, band interpolation and Boltzmann transport, 4 runs (8 atoms, 4 bands): from 4 s (79 irreducible k-points) to 10 s (1,120 irreducible k-points) on 4 vCPUs (AMD EPYC), summing to 24 s.", "Together these used 44 vCPU-minutes."]}}